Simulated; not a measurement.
{"formula": "AuSnF", "space_group": "C2", "property": "optical response and colour of a metal", "method": {"name": "r²SCAN", "program": "dft", "known_error": "In our tests on 21 metals, its reflectance near 633 nm missed the measured one by 4 percentage points in the median, but by 19 to 28 in copper, TiN and AuAl₂, and in an earlier test by 38 in VN."}, "notes": ["The spectrum is that of independent particles, without local fields or spin–orbit coupling. The free electrons' damping isn't calculated, but taken as 0.1 eV. The transitions between bands are smeared by 0.1 eV, and their lifetimes, which would smooth peaks and dips, are left out.", "A reflectance is a flat surface's at normal incidence, and the colour is that of its mirror reflection in daylight. They and ε are means over polarisations. The film is free-standing and has that mean ε, and the sunlight is AM1.5G. The sphere is far smaller than the wavelength, and a value for a range is a mean over photon energy.", "r²SCAN puts the filled d bands of Au too high, so any transitions from them begin too low, in a true metal by some tenths of an eV.", "The lowest plasmon is taken as the first energy at which ε₁ rises through zero with an ε₂ under 2, or under 5 if that zero is sharp."], "values": {"unscreened_plasma_energy_of_free_electrons_eV": 3.88, "least_unscreened_plasma_energy_over_polarisations_eV": 2.75, "polarisation_of_plasmon_and_onset": "in the direction in which the crystal conducts best", "lowest_plasmon_eV": null, "interband_onset_eV": null, "reflectance_percent": {"450 nm": 46, "550 nm": 54, "633 nm": 53, "650 nm": 52}, "permittivity_at_633_nm": {"ε1": 0.13, "ε2": 17}, "interband_ε2": {"0.5 eV": 21, "0.75 eV": 18, "1 eV": 17, "1.25 eV": 13, "1.5 eV": 15, "2 eV": 16, "3 eV": 9.7, "5 eV": 3.9}, "colour_CIELAB": {"L*": 78, "a*": -2, "b*": 6, "C*": 6}, "sunlight_absorbed_by_an_opaque_piece_percent": 49, "daylight_through_a_10_nm_film_percent": 31, "width_of_hyperbolic_range_eV": 0.0, "absorption_of_a_small_sphere_in_water_um2_per_um3": {"400 to 700 nm": 21, "700 to 1350 nm": 6.4}, "mean_interband_ε2_from_800_to_2500_nm": 16}, "structure": {"cell": {"a": 8.464, "b": 4.884, "c": 6.289, "beta": 114.94}, "sites": [["Au", "4c", 0.157, 0, 0.4668], ["Sn", "2a", 0, 0.1296, 0], ["Sn", "2b", 0, 0.501, 0.5], ["F", "4c", 0.1286, 0.4532, 0.9171]], "relaxed_in": "r²SCAN", "starting_structure": "a calculated one from the Alexandria database"}, "ground_state": {"method": "r²SCAN", "program": "dft", "energy_above_hull_meV_per_atom": 70, "magnetic_order": "none"}, "notes_on_the_results": {"notes": ["The free electrons' plasma energy is 3.88 eV (4.4 at 3° from a, 4.3 along b and 2.7 nearly perpendicular to the ab plane). The plasmon is given for light polarised in the direction in which the crystal conducts best. That polarisation's ε₁ first rises through zero at 1.37 eV, but with an ε₂ of 18 that is too damped to count as a plasmon. That polarisation has no plasmon up to 22 eV.", "Up to 8 eV, the mean ε₂ of the transitions between bands has local peaks of 21 at 0.5 eV, 19 at 1.7 eV and 3.3 at 7.2 eV. For light polarised in the direction in which the crystal conducts best, the ε₂ of the transitions between bands is already over 1 at 0.3 eV, the lowest energy that is looked at, so no onset is given.", "At 633 nm, by axis, ε is −4.8 + 18i along b, −4.3 + 18i along a and 9.4 + 15i perpendicular to the ab plane. Depending on the polarisation, the reflectance runs from 43 to 58%, a contrast of 15 points.", "Between 0.5 and 5 eV, a small sphere of it in water absorbs with its most prominent peak at 3.72 eV, where its cross-section for each volume is 80 μm² per μm³ and ε is −2.2 + 3.6i. The sphere's plasmon needs ε₁ near −3.5 and a small ε₂.", "From 4.07 eV to 6.31 eV, ε₁ is negative for one polarisation and positive for another, and that is the widest of several such stretches. But to count as hyperbolic it has to be larger in size than ε₂ in both, and no such range is 0.05 eV wide. Within that stretch it comes nearest at 5.12 eV, where ε is −1.6 + 3.8i at 7° from a and 1.9 + 3.2i nearly perpendicular to the ab plane."]}, "run_times": {"this_property": ["r²SCAN single point with independent-particle optics (6 atoms, 525 k-points, 76 bands, k·p interpolation between the k-points): 2.1 min on 4 vCPUs (AMD EPYC)."]}}